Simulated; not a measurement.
{"fragment": "HCl", "formula": "HCl", "covered_by": "H*, 12 in the cell, or 11.5 a nm²", "face": "δ-Ni₂Si(100)", "about": "Part of a network of reactions for the thermal atomic layer deposition of Ni2Si on itself. The slab was cut from the crystal at rev-vdW-DF2's lattice (a = 5.016, b = 3.715, c = 7.040 Å), and is 6.9 Å thick, with its lowest 44% of atoms held and Ni outermost. In rev-vdW-DF2 it had the lowest surface energy, by only 1 to 3%, of 57 endings of 9 low-index faces that aren't polar, each in its smallest cell, at chemical potentials midway between those of the film's equilibria with its two neighbouring solids. In rev-vdW-DF2's tests of this slab with Cl, CO and an adatom, a finer k-mesh than the energies' moved an energy of adsorption by up to 0.007 eV (0.5%), a wider cell (where the site was the same) by 0.009 eV (0.7%), and more held layers by 0.07 eV (5.0%), where the percentages are of those energies' mean size. The film is taken to be this form of the crystal, though it may grow in another, or be amorphous.", "method": "Plane-wave PAW DFT in our DFT code. rev-vdW-DF2 made the structures and vibrations, from starts that learned potentials proposed, and r²SCAN+rVV10, optB88-vdW and RPBE are single points on those structures. optB88-vdW is close kin to rev-vdW-DF2, so their agreement shows little. RPBE has no dispersion, so it binds large fragments too weakly, to the slab and to each other. A star marks what is adsorbed. Energies are electronic, with no zero-point energy unless they say so. PET-MAD ran with D3 dispersion. The slab is Ni48Si24, with its lowest 32 atoms held, in a cell of 1.05 nm² by 22.5 Å, with a dipole correction. Its k-mesh is 2×2 shifted for structures and 3×3 for energies, which are extrapolated from a Gaussian smearing of 0.2 eV. Each energy had a search for lower electronic states. rev-vdW-DF2's also tested for a magnet, and the other methods have spin only where it found one. In a bond or a structure the slab's atoms are marked (s) and the layer's (l), and z is from the slab's highest atom under the layer alone. Atoms count as bonded within 1.22 times the sum of their covalent radii plus 0.1 Å, and hollows of different stacking aren't told apart. Wavenumbers are with the slab held still, so by the reduced mass the stretch of a bond to one of its atoms is too low, by up to about half where that atom is much the lighter. The layer is held still too, so the stretch of a heavy atom's bond to one of its light atoms can be several times too low. The layer's copies are spectators, and whatever the equation names is added to them. Every structure has that same count, which stay whole on the slab but are arranged anew, and its energy is taken against the layer alone, as its own search arranged it, which needn't be the lowest way. What is added can squeeze the spectators into the rest of a small cell, which can cost more than on a wide face at this coverage. Only a metal atom that is added, bare or in a complex, may bond to spectators, and not if one of its ligands is their like. Any other bond to one counts as another species, and so as another step. Whether such a layer would form, or last at a process's temperature, isn't tested here.", "the_layer_alone_in_rev-vdW-DF2": {"copies_by_their_bonds": {"H to 1 Ni and 1 Si": 8, "H to 2 Ni": 4}}, "known_errors": ["Against 9 binding energies of H, O and small molecules on Ru, Rh and Ir, derived from measurements, the mean absolute error was 0.33 eV (29% of the mean size) in rev-vdW-DF2, 0.49 (43%) in r²SCAN+rVV10, 0.33 (29%) in optB88-vdW and 0.29 (25%) in RPBE. In rev-vdW-DF2, all of them were too strong. RPBE's error is mostly that of NH₃ and two alkanes, which it binds too weakly or not at all. In rev-vdW-DF2, 7 differences between them of over 0.2 eV (0.61 on average) were 25% off, and 100% had the right sign. So rev-vdW-DF2 missed our pass mark (0.2 eV and 25%, with differences under 50% off and 85% right in sign). Trends between faces are barely tested. No measured case had a halogen, a precursor or a large ligand, or was on Mo or a compound.", "That check is of clean faces. Among spectators only two values were checked, water's binding among O on Ru and CO's barrier to burning among O on Rh (with 0.44 of a layer, against the measured 0.5), and the mean absolute error was 0.18 eV (20% of the mean size) in rev-vdW-DF2, 0.33 (37%) in r²SCAN+rVV10, 0.18 (21%) in optB88-vdW and 0.27 (30%) in RPBE. These are too few for a pass.", "A lower arrangement may exist. A fragment that is no step's reactant has seldom had such a start.", "Of 161 random states and tops on covered faces, a search twice as long from another seed found one lower by over 0.1 eV for 29 (18%), by 1.12 eV at most, and only a higher one for 25. It found one for 1 of the 2 that had none.", "In 14 random cases with no spin in the narrower cells, VASP's r²SCAN+rVV10 gave the saddles' heights over their two ends within 0.008 eV of this program's on average (1.0% of their mean size), and 0.04 eV at worst."], "search": "The learned potential PET-MAD relaxed 64 starts, and then 32 changes to the lowest. Some were set aside, as it bonded to a spectator (20 starts). Another learned potential relaxed the lowest again. DFT relaxed 5 of the proposed structures.", "reaction": "HCl(g) → HCl*", "its_energy_eV": {"covered": {"rev-vdW-DF2": -0.29, "r²SCAN+rVV10": -0.38, "optB88-vdW": -0.28, "RPBE": 0.13, "range": "0.51 eV, 189% of their mean size (0.10 eV without RPBE)", "signs": "differ, but only by RPBE's"}, "clean": {"rev-vdW-DF2": -0.49, "r²SCAN+rVV10": -0.6, "optB88-vdW": -0.49, "RPBE": -0.12}}, "rise_from_the_clean_face_eV": {"rev-vdW-DF2": 0.2, "r²SCAN+rVV10": 0.22, "optB88-vdW": 0.21, "RPBE": 0.25, "range": "0.05 eV, 23% of their mean size (0.02 eV without RPBE)", "signs": "agree"}, "in_rev-vdW-DF2": {"bonded": "Cl to 1 Ni", "bonded_on_the_clean_face": "Cl to 1 Ni", "bonds_to_the_slab_Å": {"Cl1–Ni(s)": [2.4]}, "own_bonds_Å": {"Cl1–H2": 1.3}, "bader_charge_e": 0.06, "bader_charges_e": {"Cl1": -0.23, "H2": 0.29}, "work_function_eV": {"the_layer_alone": 5.33, "with_it": 4.64}, "wavenumbers_cm-1": "45 69 124 139 419 2762", "to_the_nearest_spectators_Å": ["Cl1–H(l) 2.82", "Cl1–H(l) 3.19", "Cl1–H(l) 3.27"], "structure_Å": "Cl1 0.00 0.00 2.35; H2 0.90 -0.69 2.98; Ni(s) 0.87 -0.07 0.11; H(l) 2.13 0.85 0.70; H(l) 1.84 -1.58 0.27; H(l) -1.45 -2.42 0.69"}, "doubts": ["Some of these results are doubtful; see the notes after them."], "notes_on_the_results": {"doubts": ["In rev-vdW-DF2 1 of 5 starts of HCl* didn't stay as they were. The lowest of those became Cl* + H*, 0.49 eV below the given state, which may be short-lived.", "In rev-vdW-DF2 1 of 5 starts of HCl* on the clean face didn't stay as they were. The lowest of those became Cl* + H*, 0.93 eV below the given state, which may be short-lived."]}, "run_times": ["a search for a fragment's layers with the learned potential PET-MAD (97 atoms): 1,831 s on 16 vCPUs (AMD EPYC).", "anneals by molecular dynamics, and relaxations with a learned potential, and not DFT (84 atoms): 115 s on one shared H100.", "relaxations with a learned potential, and not DFT, 2 runs (84 to 86 atoms): 1 s each on one shared H100.", "rev-vdW-DF2 relaxation of a slab in our DFT code, 10 runs (84 to 86 atoms): 44 to 297 s each on 16 vCPUs (AMD EPYC, Intel Xeon).", "rev-vdW-DF2 single point on a slab in our DFT code, with a search for lower electronic states, 4 runs (84 to 86 atoms): 35 to 291 s each on 16 vCPUs (AMD EPYC, Intel Xeon).", "a search for a fragment's poses with the learned potential PET-MAD (74 atoms): 149 s on 16 vCPUs (AMD EPYC).", "a search for a fragment's poses among spectators with the learned potential PET-MAD (86 atoms): 243 s on 16 vCPUs (AMD EPYC).", "r²SCAN+rVV10 single point on a slab in our DFT code, with a search for lower electronic states, 2 runs (84 to 86 atoms): 151 to 192 s each on 16 vCPUs (AMD EPYC).", "optB88-vdW single point on a slab in our DFT code, with a search for lower electronic states, 2 runs (84 to 86 atoms): 38 to 50 s each on 16 vCPUs (AMD EPYC).", "RPBE single point on a slab in our DFT code, with a search for lower electronic states, 2 runs (84 to 86 atoms): 43 to 51 s each on 16 vCPUs (AMD EPYC).", "rev-vdW-DF2 force constants of an adsorbate by finite differences in our DFT code (86 atoms): 224 s on 16 vCPUs (AMD EPYC)."]}